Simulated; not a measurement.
{"formula": "Na4(AsO4)(OH)", "space_group": "Pnma", "property": "band gap", "method": {"name": "HSE06, without phonons or spin–orbit coupling, but for the values that name the coupling", "program": "dft", "known_error": "In our tests on crystals other than halides to which it gave 4 to 6 eV, HSE06 missed 14 measured band gaps by 0.4 eV on average, nearly always too narrow, and 28 edges of absorption by as much, either way."}, "notes": ["HSE06's band edges were sought on its k-mesh, at points where the ground state's bands lie at or near their edges, and where its own levels pointed to a narrower gap. So a place that symmetry doesn't fix is usually taken from those bands, and is only rough.", "Coordinates of k are in the reciprocal axes of the conventional cell."], "values": {"band_gap_eV": 5.49, "gap_type": "indirect, but nearly direct", "valence_top_at": "near k = (0, 0.41, 0)", "conduction_bottom_at": "Γ", "least_direct_gap_eV": 5.51, "least_direct_gap_at": "Γ", "band_gap_with_spin_orbit_eV": 5.49}, "structure": {"cell": {"a": 8.899, "b": 7.38, "c": 8.23}, "sites": [["Na", "4a", 0, 0, 0], ["Na", "4c", 0.1285, 0.25, 0.2609], ["Na", "8d", 0.1281, 0.5147, 0.6526], ["H", "4c", 0.3353, 0.25, 0.4518], ["As", "4c", 0.3618, 0.25, 0.8516], ["O", "4c", 0.0155, 0.25, 0.5233], ["O", "4c", 0.2073, 0.25, 0.9715], ["O", "4c", 0.3838, 0.25, 0.3472], ["O", "8d", 0.1297, 0.5622, 0.2349]], "relaxed_in": "r²SCAN", "starting_structure": "a calculated one from the Materials Project"}, "ground_state": {"method": "r²SCAN", "program": "dft", "energy_above_hull_meV_per_atom": 0, "band_gap_eV": 4.34, "magnetic_order": "none"}, "notes_on_the_results": {"notes": ["Spin–orbit coupling doesn't change the gap in r²SCAN on this structure, and so is taken not to change HSE06's."]}, "run_times": {"this_property": ["HSE06 single point with band energies (44 atoms, 3×3×3 k-mesh, bands at 9 k-points): 35 s on 32 vCPUs (AMD EPYC).", "r²SCAN+SOC single point with band energies (44 atoms, 3×3×3 k-mesh, with a search for the band edges over many further k-points): 35 s on 16 vCPUs (AMD EPYC).", "Together these used 28 vCPU-minutes.", "Of these, the runs added for a study of the band edges with spin–orbit coupling (methods run: r²SCAN+SOC) used 9.3 vCPU-minutes.", "A calculation may also rest on runs that weren't added for it."]}}